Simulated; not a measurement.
{"formula": "GdScS3", "space_group": "Pnma", "property": "relaxed structure and ground state", "method": {"name": "vdW-DF2", "program": "VASP 6.6.1", "in_general": "The crystal is relaxed with density functional theory in VASP, a plane-wave PAW code, using vdW-DF2, a nonlocal van der Waals functional, with spin. DFT starts from a learned potential's guess (PET-MAD or PET-OMat) where that lies near the starting structure, and from the starting structure too where the guess goes far. A few collinear magnetic orders are tried wherever a moment survives, and the relaxation keeps the starting symmetry unless such an order lowers it. All this is at 0 K, for perfectly ordered crystals, without zero-point energy, spin–orbit coupling or a Hubbard U. VASP gives the energies, forces and stresses, and our own optimiser moves the atoms and the cell, with the stress corrected for the finite cutoff."}, "caution": "Some of these results are doubtful; see the notes after them.", "values": {"volume_Å3_per_atom": 23.08, "density_g_per_cm3": 4.29, "formation_energy_eV_per_atom": -2.199, "band_gap_eV": 0.97, "least_direct_gap_eV": 0.97, "magnetic_order": "antiferromagnetic", "net_spin_moment_μB_per_formula_unit": 0.0, "largest_atomic_spin_moment_μB": 6.88}, "structure": {"cell": {"a": 7.17, "b": 9.761, "c": 6.596}, "sites": [["Gd", "4c", 0.0942, 0.25, 0.4643], ["Sc", "4a", 0, 0, 0], ["S", "4c", 0.4542, 0.25, 0.6383], ["S", "8d", 0.1872, 0.5683, 0.6807]], "relaxed_in": "vdW-DF2", "starting_structure": "a measured one from the Crystallography Open Database", "before_relaxation": {"space_group": "Pnma", "cell": {"a": 7.036, "b": 9.457, "c": 6.383}, "sites": [["Gd", "4c", 0.0985, 0.25, 0.4626], ["Sc", "4a", 0, 0, 0], ["S", "4c", 0.4553, 0.25, 0.6385], ["S", "8d", 0.1849, 0.5669, 0.6752]]}}, "measured": ["Measured at an unlisted temperature: a = 7.036 Å, b = 9.457 Å and c = 6.383 Å (Jin et al., Journal of Solid State Chemistry 182, 1075, 2009; COD 1528608). The relaxed volume is 8.7% larger. In the measured cell, the relaxed fractional coordinates put every atom within 0.05 Å of its measured place."], "notes_on_the_results": {"notes": ["Relaxed GdScS₃: space group Pnma, 20 atoms in the primitive cell, 23.08 Å³ per atom, 4.29 g/cm³", "Neighbours: Gd has 8 S (6 at 2.81 to 3.02 and 2 at 3.48 Å) [1 more S at 4.10 Å]. Sc has 6 S (2 at 2.58 and 4 at 2.63 Å) [ScS₆ octahedron]. S1 has 2 Sc at 2.63 Å and 2 Gd at 2.81 and 2.82 Å. S2 has 2 Sc at 2.58 and 2.63 Å and 3 Gd (1 at 2.85, 1 at 3.02 and 1 at 3.48 Å). The shortest Gd–Sc distance is 3.80 Å.", "Formation energy: −2.199 eV per atom, from hcp Gd (space group P6_3/mmc, antiferromagnetic in vdW-DF2, unlike the real metal), hcp Sc (space group P6_3/mmc) and orthorhombic S₈ (space group Fddd).", "Magnetism: undecided, since the lowest states are too close to rank with confidence. One has a net moment of 3.5 μB per formula unit, and the results here are for another, which is antiferromagnetic, with no net moment. Spins are opposed in all of the Gd–Gd pairs at 4.57 Å and in all at 5.09 Å. The spins form alternating (011) layers, 2.3 to 3.1 Å apart. The pairs that S bridges at over 140° are Gd–S–Gd at 6.30 Å (151°), all parallel. The moments within atomic spheres, whose radii are about 0.4 of each atom's shortest bond and so grow with it, are Gd ±6.88 μB.", "This is the lowest state found from 13 collinear starts. On the structure relaxed from parallel spins, rougher runs with fewer k-points give the states these energies in meV per Gd, by the share of Gd–Gd pairs that are opposed: all at 4.57 Å, half at 5.09 Å, all at 5.20 Å and half at 6.30 Å, −1.0; this order (all at 4.57 Å, all at 5.09 Å, all at 5.20 Å and none at 6.30 Å), −0.9; all at 4.57 Å, none at 5.09 Å, all at 5.20 Å and all at 6.30 Å, −0.8; none at 4.57 Å, all at 5.09 Å, none at 5.20 Å and all at 6.30 Å, −0.8; parallel, 0. With the full k-points, and relaxed only where that promised a gain, this state lies 1.0 meV per Gd below parallel spins. Relaxing this order promised next to no gain, so its structure is the one to which the parallel start relaxed. The order that is lowest in the list has no final run to set against this one, so the pattern of the opposed spins is in doubt. In the rougher runs, an opposed order at −0.9 meV per Gd has a gap in vdW-DF2 that is 0.06 eV wider than parallel spins'. The list leaves out further states, from −0.7 up.", "Band gap (vdW-DF2): 0.97 eV, direct, at Γ. The conduction bands are as low at the zone-boundary point k = (0.5, 0.5, 0), to within 0.01 eV. Here k is in the reciprocal axes of the conventional cell."], "on_the_method": {"caveats": ["Relaxing this order promised next to no gain, so its structure is the one to which the parallel start relaxed. The order that is lowest in the list has no final run to set against this one, so the pattern of the opposed spins is in doubt."]}}, "run_times": {"this_calculation": ["VASP, vdW-DF2 single point, 20 runs (spin-polarised): from 2.2 min (20 atoms, 24 k-points, light settings) to 19 min (40 atoms, 16 k-points, light settings) on 32 vCPUs, summing to 2.6 h.", "The learned potential PET-OMat, finite-difference Hessian to precondition DFT's relaxation (20 atoms): 10 s on 4 vCPUs (AMD EPYC).", "VASP, vdW-DF2 relaxation (20 atoms, 24 k-points, spin-polarised, 4 steps): 15 min on 32 vCPUs (Intel Xeon).", "VASP, vdW-DF2 single point with band energies (20 atoms, 54 k-points, bands at 100 k-points, spin-polarised): 24 min on 32 vCPUs (AMD EPYC).", "Together these used 104 vCPU-hours."]}}